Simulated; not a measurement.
{"formula": "Ag5Zn2Ga5", "space_group": "C2/m", "property": "electric field gradients and quadrupole couplings", "method": {"name": "r²SCAN", "program": "dft", "known_error": "In our tests on 74 crystals, 83 quadrupole couplings of various elements lay typically 10% from the measured ones, and within 25% four times in five, though small ones can be far off."}, "notes": ["The gradients are for atoms at rest. Vzz is the tensor's principal value of largest size. A coupling is the size of eQVzz/h, for the isotope's tabulated quadrupole moment Q (Stone, IAEA, INDC(NDS)-0833, 2021). A site's number counts its element's sites in the structure's order."], "caution": "Some of these results are doubtful; see the notes after them.", "structure": {"cell": {"a": 11.847, "b": 4.618, "c": 7.971, "beta": 105.59}, "sites": [["Ag", "2a", 0, 0, 0], ["Ag", "4i", 0.2048, 0, 0.8889], ["Ag", "4i", 0.2346, 0, 0.265], ["Zn", "4i", 0.0231, 0, 0.3476], ["Ga", "2d", 0, 0.5, 0.5], ["Ga", "4i", 0.3092, 0, 0.6138], ["Ga", "4i", 0.4279, 0, 0.1197]], "relaxed_in": "r²SCAN", "starting_structure": "a calculated one from the Alexandria database"}, "values": {"sites": {"Ag1": {"Vzz_1e21_V_per_m2": -4.92, "asymmetry": 0.73}, "Ag2": {"Vzz_1e21_V_per_m2": 2.92, "asymmetry": 0.31}, "Ag3": {"Vzz_1e21_V_per_m2": 5.75, "asymmetry": 0.1}, "Zn": {"Vzz_1e21_V_per_m2": -3.8, "asymmetry": 0.47, "isotope": "67Zn", "quadrupole_coupling_size_MHz": 11.2, "highest_NQR_line_MHz": 3.24}, "Ga1": {"Vzz_1e21_V_per_m2": 6.74, "asymmetry": 0.37, "Vzz_axis": "at 71° to its shortest bond (to Ga)", "isotope": "69Ga", "quadrupole_coupling_size_MHz": 27.9, "highest_NQR_line_MHz": 14.3}, "Ga2": {"Vzz_1e21_V_per_m2": 7.54, "asymmetry": 0.44, "Vzz_axis": "at 89° to its shortest bond (to Ag)", "isotope": "69Ga", "quadrupole_coupling_size_MHz": 31.2, "highest_NQR_line_MHz": 16.1}, "Ga3": {"Vzz_1e21_V_per_m2": 6.16, "asymmetry": 0.11, "Vzz_axis": "at 80° to its shortest bond (to Ag)", "isotope": "69Ga", "quadrupole_coupling_size_MHz": 25.5, "highest_NQR_line_MHz": 12.8}}}, "ground_state": {"method": "r²SCAN", "program": "dft", "energy_above_hull_meV_per_atom": 79, "magnetic_order": "none"}, "notes_on_the_results": {"notes": ["By Löwdin's projections, Ga1's p orbital along the axis of Vzz holds 0.73 electrons, and the two across it 0.93 each on average; Ga2's p orbital along the axis of Vzz holds 0.62 electrons, and the two across it 0.85 each on average; Ga3's p orbital along the axis of Vzz holds 0.68 electrons, and the two across it 0.91 each on average. These counts move charge from anions to cations, so they compare only between sites with like neighbours, and to about 0.03 electron. In our tests such counts followed large changes of a gradient, but not always those of about 10%.", "At Ag1, Ag2, Ag3 and Zn, a coarser mesh of k-points may change the gradient by up to a quarter, or by 0.04 × 10²¹ V/m² where it is small."]}, "run_times": {"this_property": ["r²SCAN single point with electric field gradients, 2 runs (12 atoms): 14 s (480 k-points) and 19 s (972 k-points) on 16 vCPUs (AMD EPYC).", "r²SCAN single point (12 atoms, 480 k-points): 20 s on 16 vCPUs (AMD EPYC).", "Together these used 14 vCPU-minutes."]}}